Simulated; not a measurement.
{"material": "amorphous La₅₉Al₃₁Hf₁₀ oxide", "family": "amorphous high-κ oxides", "design": {"base": "La", "second": "Hf", "second_percent": 10, "third": "Al", "third_percent": 31, "fourth": null, "fourth_percent": 0, "nitrogen": 0}, "nominal_atomic_percent": {"Al": 12.16, "Hf": 3.92, "La": 23.14, "O": 60.78}, "method": "One cell of this glass, which learned potentials quenched from the melt and DFT then relaxed. One cell's values scatter about the glass's. Springs kept the hot anions from pairing. So fast a quench leaves more disorder than a real glass has, and the composition may really crystallise or unmix. VASP then calculated the cells in r²SCAN+rVV10 at one k-point, without spin. A learned potential proposes how the ions follow a strain or a field, and directions in which it slides are pinned. That can leave one cell's modulus a fifth too high. The moduli are Voigt's averages, an upper bound. Neighbours are counted within 1.32 times the cation's usual distance to its three nearest anions, and their means are over the cations. The mean bond length averages each kind of bond's median. The formation energy is from the elements' crystals and molecules, with no correction. The electrons' responses are plain r²SCAN's. The spectrum is of independent electrons on a finer mesh, with the empty bands raised by HSE06's shift. Tauc's line is fitted where α is 30,000 to 200,000 per cm, and no gap is given where it ends well below the cells' lowest transitions. The index is at 633 nm, from ε∞ in a finite field, with that spectrum's dispersion.", "check_against_measurements": {"summary": "Against measurements on dense films and bulk glasses of oxides and oxynitrides, this method's mean error, and its root-mean-square error in a change, were: density 1% low and 5% (45 cases); Young's modulus 18% low and 21% (29 cases); index 1% high and 3% (34 cases); dielectric constant κ 3% low and 37% (76 cases); Tauc gap 13% low and 23% (31 cases, and 1 with no value). Over amorphous materials of all sorts, they were 1% high and 2% for 50 bond lengths, and 1% high and 13% for 53 coordination numbers. No formation energy or thermal conductivity was compared.", "properties": {"density": {"bar": "met", "least_change_taken_as_resolved": "12%"}, "Young's modulus": {"bar": "missed, with an error in a change of 21% (23% among films), against a bar of 11% and 64% for predicting no change", "least_change_taken_as_resolved": "26%"}, "refractive index": {"bar": "missed, with an error in a change of 4.1% among films, against a bar of 3.5% and 19% for predicting no change", "least_change_taken_as_resolved": "7%"}, "dielectric constant κ": {"bar": "missed, with an error in a change of 37% (45% among films), against a bar of 15% and 90% for predicting no change", "least_change_taken_as_resolved": "57%"}, "Tauc gap": {"bar": "missed, with an error in a change of 23%, against a bar of 9% and 39% for predicting no change", "least_change_taken_as_resolved": "26%"}, "mean bond length": {"bar": "missed, with an error in a change of 2.7% among films, against a bar of 2% and 22% for predicting no change", "least_change_taken_as_resolved": "4%"}, "mean coordination number": {"bar": "missed, with an error in a change of 13% (15% among films), against a bar of 10% and 69% for predicting no change", "least_change_taken_as_resolved": "17%"}}}, "known_limit": "In the comparison with measurements, five of nine films with much La or Zr had a calculated κ of 1.6 to 1.8 times the measured one, though two of LaLuO₃ had a third too little. So a rise in κ that comes from adding either may not be real.", "atoms_in_the_cell": {"Al": 12, "Hf": 4, "La": 24, "O": 62}, "density_g_per_cm3": 5.701, "youngs_modulus_gpa": 77.756, "mean_coordination": 5.775, "mean_bond_length_angstrom": 2.282, "formation_energy_ev_per_atom": -3.566, "bulk_modulus_gpa": 69.346, "shear_modulus_gpa": 29.608, "failures": [], "structure_from_the_learned_potential": {"cubic_cell_side_angstrom": 11.601, "positions_angstrom": {"Al": [[10.485, 6.912, 2.628], [8.725, 2.861, 8.64], [1.226, 11.317, 11.173], [7.779, 2.646, 0.09], [3.725, 0.205, 1.458], [8.545, 5.134, 4.782], [2.695, 8.478, 5.497], [5.495, 2.253, 8.936], [1.285, 11.359, 5.501], [3.293, 2.162, 6.886], [7.202, 2.759, 3.223], [0.874, 4.667, 3.512]], "Hf": [[4.877, 3.433, 0.539], [6.16, 7.565, 10.301], [3.415, 9.02, 11.229], [8.697, 0.038, 2.313]], "La": [[5.103, 11.588, 5.137], [8.611, 6.861, 8.036], [2.7, 5.182, 6.814], [11.084, 4.286, 6.986], [2.146, 5.794, 0.746], [5.825, 7.977, 6.296], [10.409, 1.64, 4.689], [10.882, 2.384, 0.965], [10.98, 0.118, 8.592], [9.66, 8.926, 11.437], [8.19, 10.971, 6.911], [11.074, 8.584, 5.923], [0.788, 7.582, 8.894], [6.092, 3.667, 6.214], [3.991, 10.809, 8.264], [1.829, 3.194, 9.725], [8.191, 8.703, 3.817], [9.899, 5.171, 10.797], [7.41, 5.712, 1.636], [2.58, 2.153, 3.536], [0.837, 10.154, 2.477], [4.526, 5.578, 3.732], [4.821, 8.967, 2.553], [6.735, 11.041, 10.707]], "O": [[4.859, 9.225, 9.756], [4.074, 3.281, 8.36], [8.095, 9.822, 1.669], [1.03, 4.837, 5.223], [4.991, 5.16, 1.49], [3.909, 9.342, 6.384], [9.647, 6.94, 1.086], [9.664, 3.857, 5.172], [6.266, 1.907, 4.427], [0.26, 3.046, 3.068], [8.549, 8.721, 6.279], [4.964, 7.791, 0.358], [6.678, 3.094, 1.571], [6.176, 2.904, 10.672], [0.525, 1.192, 10.5], [0.409, 4.212, 11.512], [2.618, 8.893, 1.516], [1.812, 7.464, 6.621], [2.711, 0.519, 6.181], [2.377, 10.484, 10.123], [10.677, 6.64, 7.012], [0.951, 0.574, 3.989], [8.827, 11.1, 9.09], [3.672, 3.198, 5.439], [4.696, 10.638, 0.617], [9.273, 4.572, 8.548], [1.504, 9.678, 4.944], [11.381, 9.464, 8.022], [4.924, 1.364, 7.121], [2.546, 4.51, 2.841], [9.179, 6.327, 3.669], [0.329, 5.983, 2.516], [9.011, 2.573, 10.343], [0.06, 10.074, 11.594], [1.651, 2.73, 7.4], [3.562, 7.652, 4.198], [6.326, 7.179, 3.192], [1.144, 5.192, 8.675], [10.279, 7.285, 9.891], [4.018, 1.945, 1.526], [3.779, 11.377, 3.177], [3.289, 4.152, 11.181], [2.355, 7.427, 10.652], [7.694, 5.736, 6.178], [8.757, 1.984, 3.047], [9.816, 1.989, 7.524], [11.296, 11.486, 6.227], [8.836, 11.125, 4.305], [5.158, 0.683, 9.663], [10.73, 8.549, 3.261], [6.164, 9.684, 4.406], [1.999, 0.229, 1.067], [7.14, 4.398, 3.905], [8.986, 3.863, 0.901], [6.171, 10.377, 7.235], [4.828, 5.726, 6.043], [7.424, 6.111, 10.93], [10.578, 0.195, 1.961], [7.587, 8.874, 10.353], [7.053, 2.659, 8.122], [6.201, 7.092, 8.375], [7.923, 0.909, 0.602]]}}, "structure_relaxed_by_dft": {"cubic_cell_side_angstrom": 11.603, "positions_angstrom": {"Al": [[10.496, 6.911, 2.628], [8.724, 2.862, 8.638], [1.226, 11.305, 11.158], [7.784, 2.653, 0.083], [3.728, 0.204, 1.46], [8.54, 5.13, 4.773], [2.701, 8.488, 5.497], [5.491, 2.244, 8.924], [1.304, 11.365, 5.514], [3.286, 2.159, 6.906], [7.201, 2.756, 3.221], [0.883, 4.674, 3.493]], "Hf": [[4.886, 3.416, 0.526], [6.148, 7.569, 10.308], [3.41, 9.028, 11.233], [8.709, 0.043, 2.315]], "La": [[5.101, 11.592, 5.144], [8.616, 6.851, 8.024], [2.694, 5.175, 6.816], [11.071, 4.291, 6.966], [2.212, 5.809, 0.749], [5.815, 7.979, 6.285], [10.41, 1.61, 4.685], [10.887, 2.382, 0.979], [10.944, 0.134, 8.602], [9.655, 8.909, 11.443], [8.192, 10.962, 6.902], [11.079, 8.605, 5.922], [0.772, 7.583, 8.895], [6.093, 3.666, 6.219], [4.014, 10.804, 8.27], [1.803, 3.216, 9.734], [8.199, 8.709, 3.804], [9.902, 5.17, 10.799], [7.413, 5.707, 1.626], [2.593, 2.173, 3.535], [0.842, 10.159, 2.485], [4.543, 5.599, 3.736], [4.833, 8.973, 2.542], [6.76, 11.066, 10.708]], "O": [[4.854, 9.205, 9.763], [4.064, 3.285, 8.359], [8.079, 9.836, 1.679], [1.033, 4.81, 5.211], [4.989, 5.141, 1.495], [3.918, 9.353, 6.38], [9.631, 6.935, 1.1], [9.636, 3.832, 5.171], [6.275, 1.904, 4.437], [0.272, 3.053, 3.053], [8.557, 8.721, 6.255], [4.938, 7.767, 0.363], [6.673, 3.075, 1.57], [6.191, 2.903, 10.662], [0.539, 1.179, 10.467], [0.407, 4.209, 11.522], [2.611, 8.888, 1.517], [1.827, 7.474, 6.63], [2.717, 0.499, 6.244], [2.371, 10.464, 10.101], [10.687, 6.647, 6.994], [0.978, 0.593, 4.009], [8.785, 11.135, 9.119], [3.675, 3.175, 5.442], [4.694, 10.629, 0.617], [9.276, 4.568, 8.537], [1.51, 9.686, 4.945], [11.32, 9.467, 8.037], [4.933, 1.375, 7.145], [2.562, 4.518, 2.852], [9.197, 6.327, 3.68], [0.355, 6.004, 2.503], [9.023, 2.592, 10.343], [0.048, 10.074, 11.588], [1.636, 2.733, 7.406], [3.579, 7.668, 4.206], [6.34, 7.191, 3.199], [1.103, 5.199, 8.675], [10.281, 7.278, 9.898], [4.02, 1.94, 1.524], [3.784, 11.375, 3.179], [3.301, 4.149, 11.172], [2.331, 7.434, 10.665], [7.683, 5.73, 6.167], [8.757, 1.984, 3.041], [9.809, 1.985, 7.518], [11.311, 11.483, 6.229], [8.85, 11.144, 4.309], [5.139, 0.693, 9.688], [10.734, 8.558, 3.246], [6.174, 9.709, 4.403], [2.009, 0.206, 1.048], [7.133, 4.398, 3.896], [8.972, 3.867, 0.906], [6.178, 10.375, 7.251], [4.815, 5.715, 6.063], [7.431, 6.119, 10.924], [10.602, 0.194, 1.99], [7.569, 8.887, 10.397], [7.053, 2.662, 8.12], [6.228, 7.119, 8.375], [7.951, 0.921, 0.602]]}}, "run_times": ["melt and quench on the learned potential PET-MAD-S 1.6, 6 runs (97 to 102 atoms): 4,684 to 8,498 s each on 4 vCPUs (AMD EPYC, Intel Xeon).", "r²SCAN+rVV10 relaxation in VASP, 6 runs (97 to 102 atoms): 377 to 612 s each on 16 vCPUs (AMD EPYC, Intel Xeon).", "r²SCAN response to a field in VASP, 4 runs (97 to 102 atoms): 1,738 to 3,495 s each on 16 vCPUs (AMD EPYC, Intel Xeon).", "r²SCAN+rVV10 force constants in VASP, 4 runs (97 to 102 atoms): 718 to 1,553 s each on 16 vCPUs (AMD EPYC, Intel Xeon).", "r²SCAN+rVV10 elastic constants in VASP, 6 runs (97 to 102 atoms): 1,511 to 2,624 s each on 16 vCPUs (AMD EPYC, Intel Xeon).", "HSE06 levels in VASP, 4 runs (97 to 102 atoms): 308 to 619 s each on 16 vCPUs (AMD EPYC, Intel Xeon).", "r²SCAN optical spectrum in VASP, 4 runs (97 to 102 atoms): 897 to 1,703 s each on 16 vCPUs (AMD EPYC, Intel Xeon).", "r²SCAN response to a field in VASP (again, by damped steps, as the Born charges had missed their sum rule) (102 atoms): 2,499 s on 16 vCPUs (Intel Xeon)."]}